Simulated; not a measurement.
{"formula": "GaSn2Bi", "space_group": "R3m", "property": "relaxed structure and formation energy", "method": {"name": "r²SCAN+rVV10", "program": "dft"}, "notes": ["A learned potential took the relaxation's first steps, and DFT finished it. No distortion of lower symmetry was looked for, except any that an order of spins or orbitals brings, so the crystal may be unstable against one.", "The values with spin–orbit coupling rest on a further run, with no atom moved. All the others leave it out.", "The hull is built from a list of measured and predicted phases of these elements, in the same method. Most of those were relaxed by a learned potential and then loosely by DFT, which in a few left the potential's cell as it was.", "Without spin–orbit coupling, which lowers free atoms of Tl, Pb, Bi and Po, the cohesive energy is too high.", "The states at the Fermi level are averaged over about 0.1 eV.", "A label such as Sn1 counts that element's sites, in the structure's order.", "Our list of phases has no other structure of this formula, so none was compared."], "structure": {"cell": {"a": 4.311, "c": 20.467}, "sites": [["Ga", "3a", 0, 0, 0], ["Sn", "3a", 0, 0, 0.3987], ["Sn", "3a", 0, 0, 0.5931], ["Bi", "3a", 0, 0, 0.8314]], "relaxed_in": "r²SCAN+rVV10", "before_relaxation": {"source": "a calculated one from the Alexandria database", "space_group": "Cm", "cell": {"a": 7.735, "b": 4.443, "c": 7.212, "beta": 111.69}, "sites": [["Ga", "2a", 0, 0, 0], ["Sn", "2a", 0.3966, 0, 0.1944], ["Sn", "2a", 0.5929, 0, 0.7794], ["Bi", "2a", 0.8306, 0, 0.4912]]}}, "values": {"formation_energy_eV_per_atom": 0.128, "energy_above_hull_meV_per_atom": 128, "cohesive_energy_eV_per_atom": 3.0, "band_gap_eV": 0.0, "states_at_fermi_level_per_eV_per_atom": 0.43, "unenhanced_sommerfeld_coefficient_mJ_per_K2_per_mol_of_atoms": 1.02, "density_g_per_cm3": 7.81, "volume_Å3_per_atom": 27.45, "magnetic_order": "none", "formation_energy_with_spin_orbit_eV_per_atom": 0.13, "band_gap_with_spin_orbit_eV": 0.0, "states_at_fermi_level_with_spin_orbit_per_eV_per_atom": 0.45, "dimensions_of_bonding": 3, "is_polar": true, "nearest_neighbours_Å": {"Ga–Sn": 2.83, "Sn–Bi": 3.16}, "neighbours": {"Ga": "6 Sn (3 at 2.83 and 3 at 2.91 Å) and 1 Bi at 3.45 Å", "Sn1": "3 Ga at 2.83 Å and 3 Bi at 3.21 Å", "Sn2": "3 Ga at 2.91 Å and 3 Bi at 3.16 Å", "Bi": "6 Sn (3 at 3.16 and 3 at 3.21 Å) and 1 Ga at 3.45 Å"}, "shortest_distances_of_other_pairs_Å": {"Sn–Sn": 3.78}, "lowest_mixture_of_other_formulas": [{"formula": "Sn", "share_of_atoms": 0.5}, {"formula": "Bi", "share_of_atoms": 0.25}, {"formula": "Ga", "share_of_atoms": 0.25}], "energy_above_that_mixture_meV_per_atom": 128}, "notes_on_the_results": {"notes": ["The crystal's relaxation began in space group Cm with 4 atoms in the primitive cell, and ended within 0.03 Å of the higher symmetry of space group R3m.", "The formation energy is relative to α-Ga, grey Sn and rhombohedral Bi.", "No lower state came from starting with parallel or opposed spins."], "on_the_method": {"known_error": "On compounds with a large volume per atom in our tests, it missed measured formation enthalpies by 0.06 eV per atom and volumes by 1.7% on average. Its competing phases and elements may have used any of our builds. Put on one zero, their energies agreed within 0.13 meV per atom in nine of ten, but about one magnetic run in fifty ended in another state."}}, "run_times": {"relaxation_and_ground_state": ["The learned potential PET-MAD, first guess at the structure, which DFT may not use (4 atoms): 18 s on 4 vCPUs (AMD EPYC).", "r²SCAN+rVV10 single point, 7 runs (4 atoms): from 10 s (288 k-points, light settings) to 19 s (300 k-points, spin-polarised, light settings) on 4 vCPUs (AMD EPYC), summing to 92 s.", "r²SCAN+rVV10 single point, 4 runs (8 atoms, spin-polarised, light settings): from 6 s (144 k-points) to 10 s (192 k-points) on 16 vCPUs (AMD EPYC), summing to 32 s.", "r²SCAN+rVV10 relaxation, 2 runs (4 atoms): 15 s (405 k-points, 8 steps) and 35 s (2,048 k-points, 6 steps) on 16 vCPUs (AMD EPYC).", "r²SCAN+rVV10 single point with band energies (4 atoms, 405 k-points, bands at 516 k-points): 11 s on 16 vCPUs (AMD EPYC).", "r²SCAN+rVV10 single point with density of states (4 atoms, 1,183 k-points): 16 s on 16 vCPUs (AMD EPYC).", "r²SCAN+rVV10+SOC single point with density of states (4 atoms, 1,183 k-points): 34 s on 16 vCPUs (AMD EPYC).", "Together these used 45 vCPU-minutes."]}}